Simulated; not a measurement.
{"series": "added I (3/2 for each (1×1) cell), on bare B2 (110) faces of the class: metal", "what_changes": "the material, and with it the slab's cell and thickness", "about": "These values are gathered from the members' own records, and the series may have further members that aren't given here. A pair of members is compared in the methods that have both. The methods disagree on it if two put it in opposite orders, each by more than any stated margin, and it's otherwise too close to tell if one is within that margin. Signs are counted likewise. A percentage is null where the mean size is within the margin. Agreement between methods doesn't show that they're right.", "quantities": [{"quantity": "the mean energy of 1/2 I₂(g) → I(surface), in eV", "methods_and_checks": ["r²SCAN+rVV10, on the lowest structures that a search on learned potentials and DFT's relaxations found. A mean or a change counts from the starting surface. RPBE and rev-vdW-DF2 are single points on the r²SCAN+rVV10 structures and lattice, and of those only rev-vdW-DF2 has dispersion. The cell keeps the untreated lattice, so a modified layer can be strained. Energies have no zero-point, thermal or spin–orbit terms, and none is a barrier. Against measurements, r²SCAN+rVV10 overbound atoms on metals by a mean 12% of their bonds (28% for halogens), where RPBE erred by 5%, and its shifts of levels were off by 38%. Both missed our marks."], "members": [{"member": "bare NiAl(110), at 13.0 per nm²", "note": "Back bonds broken in the cell: 14. Added atoms that lie beneath a neighbour: 4. Atoms other than H, N, O, S and halogens that lie over 1.2 Å from the starting places that they best match: 2 Al (up to 7.9 Å; 2 lifted by over 1.5 Å, and at most 6.4) and 1 Ni (up to 2.4 Å). New bonds among the surface's own atoms: 3 Ni–Ni.", "r²SCAN+rVV10": -1.25, "RPBE": -0.68, "rev-vdW-DF2": -1.12}, {"member": "bare RuAl(110), at 12.0 per nm²", "note": "Back bonds broken in the cell: 11. Added atoms that lie beneath a neighbour: 2. Atoms other than H, N, O, S and halogens that lie over 1.2 Å from the starting places that they best match: 1 Al (up to 7.8 Å; 1 lifted by over 1.5 Å, and at most 6.4) and 1 Ru (up to 6.6 Å; 1 lifted by over 1.5 Å, and at most 2.2). New bonds among the surface's own atoms: 2 Al–Ru. Its own record lists a doubt.", "r²SCAN+rVV10": -1.4, "RPBE": -0.73, "rev-vdW-DF2": -1.24}], "agreement": {"margin": 0.03, "all methods": {"on_each_member's_sign": {"agree": 2, "disagree": 0}, "on_each_pair's_order": {"agree": 1, "disagree": 0}}, "RPBE against r²SCAN+rVV10": {"on_each_member's_sign": {"agree": 2, "disagree": 0}, "on_each_pair's_order": {"agree": 1, "disagree": 0}, "mean_difference": 0.62, "mean_absolute_difference_as_percent_of_the_mean_size": 46.8, "mean_absolute_difference_in_changes_between_members_as_percent_of_their_mean_size": 66.7}, "rev-vdW-DF2 against r²SCAN+rVV10": {"on_each_member's_sign": {"agree": 2, "disagree": 0}, "on_each_pair's_order": {"agree": 1, "disagree": 0}, "mean_difference": 0.145, "mean_absolute_difference_as_percent_of_the_mean_size": 10.9, "mean_absolute_difference_in_changes_between_members_as_percent_of_their_mean_size": 20.0}}}, {"quantity": "the change of the work function, in eV", "methods_and_checks": ["r²SCAN+rVV10, on the lowest structures that a search on learned potentials and DFT's relaxations found. A mean or a change counts from the starting surface. RPBE and rev-vdW-DF2 are single points on the r²SCAN+rVV10 structures and lattice, and of those only rev-vdW-DF2 has dispersion. The cell keeps the untreated lattice, so a modified layer can be strained. Energies have no zero-point, thermal or spin–orbit terms, and none is a barrier. Against measurements, r²SCAN+rVV10 overbound atoms on metals by a mean 12% of their bonds (28% for halogens), where RPBE erred by 5%, and its shifts of levels were off by 38%. Both missed our marks. A rebuilt layer's shift of levels depends on the structure that its search ended in, which all the methods share. In 76 such layers a second search moved it by a mean 22% (0.24 eV) in r²SCAN+rVV10, and by up to 2 eV, with a change of sign. It moved 78 plain overlayers' shifts by a mean 4%, and seven of those by 0.05 to 0.5 eV."], "members": [{"member": "bare NiAl(110), at 13.0 per nm²", "r²SCAN+rVV10": 1.14, "RPBE": 1.12, "rev-vdW-DF2": 1.08}, {"member": "bare RuAl(110), at 12.0 per nm²", "note": "Its own record lists a doubt.", "r²SCAN+rVV10": 1.09, "RPBE": 1.03, "rev-vdW-DF2": 0.91}], "agreement": {"margin": 0.03, "all methods": {"on_each_member's_sign": {"agree": 2, "disagree": 0}, "on_each_pair's_order": {"agree": 1, "disagree": 0}}, "RPBE against r²SCAN+rVV10": {"on_each_member's_sign": {"agree": 2, "disagree": 0}, "on_each_pair's_order": {"agree": 1, "disagree": 0}, "mean_difference": -0.04, "mean_absolute_difference_as_percent_of_the_mean_size": 3.6, "mean_absolute_difference_in_changes_between_members_as_percent_of_their_mean_size": 80.0}, "rev-vdW-DF2 against r²SCAN+rVV10": {"on_each_member's_sign": {"agree": 2, "disagree": 0}, "on_each_pair's_order": {"agree": 1, "disagree": 0}, "mean_difference": -0.12, "mean_absolute_difference_as_percent_of_the_mean_size": 10.8, "mean_absolute_difference_in_changes_between_members_as_percent_of_their_mean_size": 240.0}}}]}